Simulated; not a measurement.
{"formula": "CsTiSnCl6", "space_group": "C2", "property": "magnetic ordering temperature, exchange couplings and magnons", "method": {"name": "r²SCAN+U+rVV10 (U = 1.4 eV on Ti) fit to collinear orders' energies, with a classical Monte Carlo", "program": "The DFT code and UppASD 6.0.2", "known_error": "On oxides and fluorides with a U it was mostly too low, and came within a quarter of the measured ordering temperature for 7 of 9 in our first test but only 1 of 11 in a second, where it gave 0.1 to 2 times the measured one, and it was far too high for a ferromagnetic iodide."}, "notes": ["These values belong to the calculated collinear order, which may well not be the real one, and another order would have others.", "The couplings are from the energies of collinear orders, with the relaxed crystal held. 12 runs were made, in cells of up to 36 atoms. The k-meshes have 15 to 24 points.", "The Curie–Weiss temperature is much rougher than an ordering temperature, and can have the wrong sign where couplings compete.", "A coupling's neighbours are the number of such pairs that an atom of its first site has, on average.", "With the same couplings, quantum spins S would have mean-field and Curie–Weiss temperatures (S + 1)/S times as large as these classical ones.", "With a U the couplings and magnons may still be too strong. Classical spins order too low, which can hide that in the temperature.", "The values leave out spin–orbit coupling.", "The remaining notes are on the crystal's structure and ground state.", "In our tests on five chlorides and bromides, the gap in r²SCAN with a U was up to 1.5 eV too narrow.", "r²SCAN+U+rVV10 can choose the wrong magnetic order, or give one to a crystal that really has none.", "A U can give moments to a compound with one d electron that really has none, as it does the metal SrVO₃, and VO₂, whose ions really pair.", "With a U, an order of the d orbitals can distort a crystal far more than it really does."], "caution": "The crystal's structure or ground state is in some doubt; see the notes after the results.", "values": {"curie_temperature_K": 0.74, "mean_field_temperature_K": 1.2, "curie_weiss_temperature_K": 1.2, "model_keeps_the_order": true, "magnon_bandwidth_meV": 1.4, "spin_wave_stiffness_meV_Å2": 3.3, "exchange_stiffness_pJ_per_m": 0.0, "mean_spins_with_what_they_induce_μB": {"Ti": 1.0}, "chief_couplings": [{"pair": "Ti–Ti", "distance_Å": 6.59, "neighbours": 4, "J_meV": 0.08}, {"pair": "Ti–Ti", "distance_Å": 7.04, "neighbours": 2, "J_meV": 0.01}, {"pair": "Ti–Ti", "distance_Å": 7.65, "neighbours": 2, "J_meV": -0.01}]}, "structure": {"cell": {"a": 7.651, "b": 10.739, "c": 7.038, "beta": 93.76}, "sites": [["Cs", "2a", 0, 0, 0], ["Ti", "2b", 0, 0.3372, 0.5], ["Sn", "2b", 0, 0.7007, 0.5], ["Cl", "4c", 0.1436, 0.5088, 0.6869], ["Cl", "4c", 0.1896, 0.1901, 0.6905], ["Cl", "4c", 0.2063, 0.3276, 0.26]], "relaxed_in": "r²SCAN+U+rVV10 (U = 1.4 eV on Ti)", "starting_structure": "a calculated one from the Alexandria database"}, "ground_state": {"method": "r²SCAN+U+rVV10", "program": "dft", "energy_above_hull_meV_per_atom": 62, "magnetic_order": "ferromagnetic", "kind_of_order_is_decided_in_this_method": false}, "notes_on_the_results": {"notes": ["They are fitted to E = −Σ J e·e over pairs of unit vectors, so a positive J favours parallel spins. There are 3 couplings, out to 7.7 Å, which take in those of longer bonds. The fit misses the energies by 0.01 meV per spin, where those energies span 0.34 meV per spin.", "All of one atom's couplings add up to: Ti +0.31 meV.", "In the model this order is stable against every small turn, so no spiral, canting or other order lies lower.", "The magnons are from linear spin-wave theory without anisotropy. Their stiffness is the geometric mean of three principal values that run from 1.4 to 8.9 meV Å².", "The remaining notes are on the crystal's structure and ground state.", "The crystal's relaxation moved far from the starting structure.", "The crystal's relaxation began in space group P312 with 9 atoms in the primitive cell, and didn't keep that symmetry.", "The magnetic order is undecided, since the lowest states are too close to rank with confidence."]}, "run_times": {"this_property": ["r²SCAN+U+rVV10 single point, 12 runs (spin-polarised): from 7 s (18 atoms, 24 k-points) to 46 s (36 atoms, 15 k-points) on 16 vCPUs, summing to 4.5 min.", "UppASD, classical Heisenberg Monte Carlo temperature scan with the model's ground state and spin waves (1 spin and 4 couplings per cell, supercells of some thousands of spins): 19 s on 16 vCPUs (AMD EPYC).", "Together these used 76 vCPU-minutes."]}}